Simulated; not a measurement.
{"formula": "RbKZn2Sb2", "space_group": "P-3m1", "property": "lattice thermal conductivity", "of": {"temperature_K": 300}, "method": {"name": "the phonons' Boltzmann equation with three-phonon, four-phonon and isotope scattering, and wave-like tunnelling between branches, on forces from r²SCAN+rVV10", "program": "The DFT code, phono3py 4.13 and FourPhonon 1.3, with our own scripts for the force constants", "known_error": "In our test of r²SCAN near 300 K on 44 crystals that are bonded in three dimensions, it lay typically 13% above single crystals' measured values and 50% above polycrystals', and one in ten was off by a factor of 2."}, "notes": ["Rb and K are ordered here on sites with like surroundings, over which a real sample may mix them at random. The conductivity is the ordered model's. Scattering by disorder is left out, so the disordered alloy's may be several times lower, above all where it mixes unlike masses.", "The conductivity is a mean over directions, for the perfect lattice as it is at 0 K, whether or not that survives to this temperature.", "The force constants were fitted to the forces in 124 randomly displaced supercells, with Born charges found by perturbation theory with r²SCAN.", "The strongest bonds set the cubic forces' share, which says little of a loosely held atom.", "The carriers' medians are weighted by the heat that each mode carries, and that of the free path needn't be the product of the other two. These medians follow whichever modes still carry the heat, so more scattering can raise them.", "The carriers' speed along a direction is only its part that way, and the figures that name no direction are of the mean.", "Branches are counted from the lowest at each wavevector.", "The phonons' mesh has 2,023 wavevectors, and a listed mode's share of the heat is that of all its equivalent wavevectors together. The modes nearest Γ also stand for the longer waves that the mesh misses, so their shares, and those of the lowest frequencies, depend on the mesh. The four-phonon rates are sampled at random, so the lifetime and share of a mode that is scattered mostly that way can be far off.", "Tunnelling between branches is in the conductivity, and is left out of the shares of the heat and of the medians.", "The grains' walls are taken to scatter every phonon. The values by axis within one grain include tunnelling.", "Wavevectors q are in the reciprocal axes of the conventional cell.", "The values leave out spin–orbit coupling.", "The remaining notes are on the crystal's structure and ground state.", "Without spin–orbit coupling, a narrow gap in r²SCAN+rVV10 of a compound of Sb, Te, Hg or Tl can be too wide as well as too narrow.", "With spin–orbit coupling a gap in r²SCAN+rVV10 is usually too narrow, so it needn't be nearer the real one than the gap without."], "caution": "Some of these results are doubtful; see the notes after them.", "structure": {"cell": {"a": 4.519, "c": 10.738}, "sites": [["Rb", "1a", 0, 0, 0], ["K", "1b", 0, 0, 0.5], ["Zn", "2d", "1/3", "2/3", 0.2605], ["Sb", "2d", "1/3", "2/3", 0.7417]], "relaxed_in": "r²SCAN+rVV10", "starting_structure": "a calculated one from the Open Quantum Materials Database"}, "values": {"conductivity_W_per_m_K": 2.7, "conductivity_by_axis_W_per_m_K": {"a": 3.5, "b": 3.5, "c": 0.91}, "isotopically_pure_conductivity_W_per_m_K": 2.7, "conductivity_in_100_nm_grains_W_per_m_K": 1.9, "conductivity_by_axis_within_one_100_nm_grain_W_per_m_K": {"a": 2.5, "b": 2.5, "c": 0.59}, "frequency_below_which_heat_is_carried_in_100_nm_grains_cm-1": {"50%": 58, "90%": 125}, "percent_of_heat_by_the_lowest_three_branches_in_100_nm_grains": 41, "lattice_thermal_diffusivity_mm2_per_s": 2.1, "isochoric_heat_capacity_MJ_per_m3_K": 1.27, "heat_carriers": {"median_free_path_nm": 21, "median_speed_km_per_s": 2.1, "median_lifetime_ps": 11, "percent_of_heat_capacity_that_carries_half_the_heat": 1.9}, "heat_carriers_along_the_best_direction": {"median_speed_km_per_s": 1.7, "median_lifetime_ps": 10, "percent_of_heat_capacity_that_carries_half_the_heat": 1.4}, "heat_carriers_along_the_worst_direction": {"median_speed_km_per_s": 1.5, "median_lifetime_ps": 16, "percent_of_heat_capacity_that_carries_half_the_heat": 0.33}, "frequency_below_which_heat_is_carried_cm-1": {"50%": 46, "90%": 111}, "percent_of_heat_by_frequency_cm-1": {"0 to 20": 10, "20 to 40": 31, "40 to 60": 24, "60 to 80": 15, "80 to 100": 5, "100 to 120": 6, "120 to 140": 3, "over 140": 4}, "percent_of_heat_by_branch": {"1": 7, "2": 18, "3": 28, "4": 10, "5": 10, "6": 4, "7 to 18": 22}, "modes_that_carry_the_most_heat": [{"branch": 3, "at": "q = (1/17, 0, 0)", "equivalent_wavevectors": 6, "frequency_cm-1": 23, "speed_km_per_s": 4.4, "lifetime_ps": 87, "percent_of_heat": 8.1}, {"branch": 2, "at": "q = (1/17, 0, 0)", "equivalent_wavevectors": 6, "frequency_cm-1": 13, "speed_km_per_s": 2.4, "lifetime_ps": 150, "percent_of_heat": 4.3}, {"branch": 3, "at": "q = (1/17, 1/17, 1/7)", "equivalent_wavevectors": 12, "frequency_cm-1": 39, "speed_km_per_s": 3.6, "lifetime_ps": 22, "percent_of_heat": 1.9}, {"branch": 3, "at": "q = (0, 1/17, 1/7)", "equivalent_wavevectors": 6, "frequency_cm-1": 24, "speed_km_per_s": 4.1, "lifetime_ps": 29, "percent_of_heat": 1.9}, {"branch": 3, "at": "q = (1/17, 0, 1/7)", "equivalent_wavevectors": 6, "frequency_cm-1": 25, "speed_km_per_s": 4.1, "lifetime_ps": 27, "percent_of_heat": 1.9}, {"branch": 3, "at": "q = (0, 0, 1/7)", "equivalent_wavevectors": 2, "frequency_cm-1": 12, "speed_km_per_s": 2.8, "lifetime_ps": 160, "percent_of_heat": 1.9}, {"branch": 3, "at": "q = (1/17, 1/17, 0)", "equivalent_wavevectors": 6, "frequency_cm-1": 38, "speed_km_per_s": 3.9, "lifetime_ps": 30, "percent_of_heat": 1.6}, {"branch": 2, "at": "q = (1/17, 1/17, 1/7)", "equivalent_wavevectors": 12, "frequency_cm-1": 23, "speed_km_per_s": 2.4, "lifetime_ps": 30, "percent_of_heat": 1.1}], "heat_capacity_weighted_anharmonic_linewidth_percent_of_frequency": 2.0, "cubic_forces_at_classical_thermal_displacements_percent_of_harmonic": 22, "four_phonon_percent_of_heat_carrying_phonons_scattering": 17, "tunnelling_percent_of_conductivity": 2}, "ground_state": {"method": "r²SCAN+rVV10", "program": "dft", "energy_above_hull_meV_per_atom": 0, "magnetic_order": "none"}, "notes_on_the_results": {"notes": ["The conductivity would be 25% higher without four-phonon scattering, and 3% lower in the relaxation-time approximation.", "Our own correction for the longest sound waves, which phono3py's mesh samples poorly, gives 9% of the conductivity.", "By the fitted force constants, the lowest optical mode at Γ is 41 cm⁻¹, moving the atoms mostly perpendicular to c, with 64% of its kinetic energy on Sb and 36% on Zn; and the lowest mode of the waves that double the cell, at A, is 26 cm⁻¹, moving the atoms mostly perpendicular to c, with 48% of its kinetic energy on Sb, 26% on Rb and 26% on Zn. Under 40 cm⁻¹ the fit can be off by tens of cm⁻¹, and can hide a weak instability. A mode can be low because its atoms are heavy, so these shares needn't show which atom is held most loosely.", "A separate calculation of its harmonic spectrum, by frozen waves, found no imaginary mode at its own wavevectors."]}, "run_times": {"this_property": ["Drawing of randomly displaced supercells: 1 s on 4 vCPUs (Intel Xeon).", "r²SCAN+rVV10 single point, 86 runs: from 5 s (18 atoms, 20 k-points) to 30 s (30 atoms, 30 k-points) on 16 vCPUs, summing to 13 min.", "r²SCAN+rVV10 single point, 42 runs: from 12 s (24 atoms, 8 k-points) to 42 s (18 atoms, 18 k-points) on 4 vCPUs, summing to 17 min.", "r²SCAN DFPT permittivity and Born charges with their ground state (6 atoms, 144 k-points, 288-point k-mesh for the density and further k-points of its own for the field's response): 21 s on 16 vCPUs (AMD EPYC).", "phono3py and FourPhonon, phonon Boltzmann transport with three-phonon scattering and randomly sampled four-phonon processes, after a fit of force constants to given forces (6 atoms, 2,023 three-phonon q-points): 2.3 min on 16 vCPUs (Intel Xeon).", "Together these used 5.4 vCPU-hours."]}}